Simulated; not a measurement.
{"formula": "GaNb4S8", "space_group": "F-43m", "property": "relaxed structure and ground state", "method": {"name": "r²SCAN+rVV10", "program": "dft", "in_general": "The crystal is relaxed with density functional theory in a plane-wave PAW code, using r²SCAN+rVV10, with spin. That is r²SCAN, a meta-GGA functional, with the nonlocal rVV10 term for dispersion forces. DFT starts from a learned potential's guess (PET-MAD or PET-OMat) where that lies near the starting structure, and from the starting structure too where the guess goes far. A few collinear magnetic orders are tried wherever a moment survives, and the relaxation keeps the starting symmetry unless such an order lowers it. All this is at 0 K, for perfectly ordered crystals, without zero-point energy, spin–orbit coupling or a Hubbard U."}, "values": {"volume_Å3_per_atom": 19.16, "density_g_per_cm3": 4.65, "formation_energy_eV_per_atom": -1.214, "cohesive_energy_eV_per_atom": 5.42, "band_gap_eV": 0.0, "magnetic_order": "none"}, "structure": {"cell": {"a": 9.988}, "sites": [["Ga", "4a", 0, 0, 0], ["Nb", "16e", 0.3947, 0.3947, 0.3947], ["S", "16e", 0.1324, 0.1324, 0.1324], ["S", "16e", 0.6326, 0.6326, 0.6326]], "relaxed_in": "r²SCAN+rVV10", "starting_structure": "a measured one from the Crystallography Open Database", "before_relaxation": {"space_group": "F-43m", "cell": {"a": 9.985}, "sites": [["Ga", "4a", 0, 0, 0], ["Nb", "16e", 0.3946, 0.3946, 0.3946], ["S", "16e", 0.1329, 0.1329, 0.1329], ["S", "16e", 0.6328, 0.6328, 0.6328]]}}, "measured": ["Measured at 293 K: a = 9.985 Å (Pocha et al., Journal of the American Chemical Society, 2005; COD 4100183). The relaxed volume is 0.1% larger. In the measured cell, the relaxed fractional coordinates put every atom within 0.01 Å of its measured place."], "notes_on_the_results": {"notes": ["Relaxed GaNb₄S₈: space group F-43m, 13 atoms in the primitive cell, 19.16 Å³ per atom, 4.65 g/cm³", "Neighbours: Ga has 4 S at 2.29 Å [GaS₄ tetrahedron]. Nb has 6 S (3 at 2.41 and 3 at 2.65 Å) and 3 Nb at 2.97 Å [NbS₆ octahedron, angles 78 to 102°]. S1 has 1 Ga at 2.29 Å and 3 Nb at 2.65 Å. S2 has 3 Nb at 2.41 Å.", "Formation energy: −1.214 eV per atom, from α-Ga (space group Cmce), bcc Nb (space group Im-3m) and orthorhombic S₈ (space group Fddd).", "Magnetism: no moments. No lower state came from starting with parallel or opposed spins.", "Band gap (r²SCAN+rVV10): none, so it is a metal. The density of states at the Fermi level, averaged over about 0.1 eV, is 0.48 per eV per atom."]}, "run_times": {"this_calculation": ["r²SCAN+rVV10 single point, 7 runs (13 atoms): from 7 s (5×5×5 k-mesh, light settings) to 62 s (4×4×4 k-mesh, spin-polarised) on 4 vCPUs (Intel Xeon), summing to 2.3 min.", "r²SCAN+rVV10 single point, 4 runs (spin-polarised, light settings): from 12 s to 25 s (both of those: 26 atoms, 64 k-points) on 16 vCPUs (AMD EPYC), summing to 71 s.", "r²SCAN+rVV10 relaxation (13 atoms, 6×6×6 k-mesh, 5 steps): 11 s on 16 vCPUs (Intel Xeon).", "r²SCAN+rVV10 single point with band energies (13 atoms, 6×6×6 k-mesh, bands at 45 k-points): 9 s on 16 vCPUs (AMD EPYC).", "Together these used 33 vCPU-minutes."]}}